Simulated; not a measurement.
{"title": "A matched pair for the selective deposition of Ru: Ru(EtCp)₂, with Et₂S as the inhibitor, on TiN(100) and on Si₃N₄", "precursor": "Ru(EtCp)₂ [bis(ethylcyclopentadienyl)ruthenium]", "inhibitor": "Et₂S [diethyl sulfide]", "co-reactant": "H₂ [hydrogen]", "series": ["Selective deposition: Ru(EtCp)₂ [bis(ethylcyclopentadienyl)ruthenium], after each inhibitor, on two surfaces. The first is bare TiN(100), and the second is amorphous Si₃N₄ with 4.3 NH₂ and 4.3 NH per nm²"], "method": "Plane-wave PAW DFT, on periodic slabs. Learned potentials quenched any glass and proposed the poses and paths, and r²SCAN+rVV10 refined the lowest, so it gives the structures, bond lengths and charges. The other functionals' energies are single points on those structures, with hybrids only where the slab has a gap. A lower pose or path may exist, and only a few sorts of first reaction were searched. On a layer those were up to three sorts at what is left of the surface, and one attack on the inhibitor.", "known_errors": "Such calculations failed our test of whether they predict a measured selectivity. A kinetic rule, which we fixed beforehand, turned their energies into a call of growth on one surface, on the other, or with no selectivity. It was right for 22 of 50 published cases (44%), where always saying “no selectivity” is right for 25. Of the 25 selective cases it got 6 and had 3 backwards, and it called 9 of the other 25 selective. Where all the functionals agreed it was right for 19 of 38. On 24 further cases it got 11, as does that same guess. This tests the slabs, the energies and that rule together, and says nothing of any one energy's accuracy. The simpler comparisons of rates that are given here weren't tested themselves, and neither they nor the methods' agreement should be read as a forecast of whether or where a film grows. Each surface is one small, ideal patch, which is taken to stay as it is. A rate is that of the most reactive site that was found, however scarce, so a face with few such sites can seem as reactive as one with many. Steps, grain boundaries, dirt, later reactions, the precursor's decomposition in the gas and the growth of nuclei are left out, so a ratio of first steps' rates isn't a film's selectivity. This method's transition states missed our check against measurements: r²SCAN+rVV10 put 18 of 19, mostly of small molecules on silicon and metals, lower against the gas than experiments do, and was off by 0.38 eV on average (76% of their mean size, or 3.7 decades in a rate at 250 °C), and rev-vdW-DF2 by 0.30 eV (59%). A second check judged r²SCAN+rVV10's mean errors by pass marks that we fixed beforehand. Its measurements are mostly of small molecules, and its desorptions mostly of weakly bound ones, near 200 K. The 55 free-energy barriers to desorption from metals were 22% off, mostly too high, which passes, but is no better than guessing one value for all (rev-vdW-DF2 was 30% off, mostly too low, and misses). Without Au and Ag r²SCAN+rVV10's error is 32%, which would miss. The 31 on bare oxides and graphite were 18% off, which passes (rev-vdW-DF2 was 29% off, and misses). The 20 prefactors of desorption were 1.5 decades off, mostly too high, which only just passes, but is no better than guessing one value for all. The 16 free-energy barriers to a first reaction on metals were 26% off, mostly too low, which misses (rev-vdW-DF2 was 26% off, mostly too low, and misses). The 14 free-energy barriers to a layer's decomposition on metals were 51% off, mostly too high, which misses, and is no better than guessing one value for all (rev-vdW-DF2 was 50% off, and misses). The worst was four times too high, in a perfect layer that left its fragments no free site, and 3 more layers gave no value. The 10 chances that a precursor reacts at a collision were 4.2 decades off, too high in 8, which misses, and is no better than guessing one value for all (rev-vdW-DF2 was 4.0 decades off, too high in 8, and misses). About half of those references are our estimates from the dose that saturates a face, whereas the calculation is for its best site. The 12 chances that H₂ or CH₄ reacts at a collision with a metal were 1.6 decades off, too high in 12, which passes (rev-vdW-DF2 was 1.0 decades off, too high in 10, and passes). The 43 full layers' densities were 27% off, which misses. On metals the outcome was right for 42 of 43 molecules that react on heating, and 18 of 27 that leave whole, which misses. Another 5 of its slowest cases hadn't ended. No rate was checked for a precursor of Mo, Ru or Hf, on a native oxide, or for any precursor on a layer. The Si₃N₄ slab isn't in its lowest form. The values here count from the slab as it was prepared, unless they say otherwise.", "definitions": "Energies are electronic ones, in eV, with no zero-point term. A binding energy, a top and a reaction energy count from the surface and the molecule apart, and are negative where they lie lower. A reaction's top is its highest saddle, or what stands in for one, and its products may lie higher still. Its barrier is that top above the whole molecule's bound state, as it's given. No barrier was searched between that state and the gas or a path's start, so the desorption barrier is taken as the binding's size. A reaction's values are those of the site where its path was followed, and its product may lie lower at another. A table of the fastest reaction's rates takes each method's own fastest at each temperature. But on a layer each reaction's way in from the gas was followed too, and gives the top where it's the harder step. A layer's loss counts from the intact layer, with any co-reactant apart. It's that of one of the better-held molecules, so a weaker one may go sooner, and the last ones later. A method that has no value for it is given r²SCAN+rVV10's in the fates. Those and the uptakes are a freshly dosed layer's, before any co-reactant. A star marks what is bound to the surface, and ·H a molecule or ligand that has taken up a hydrogen.", "rates": {"about": "Rates are by transition-state theory, from each named method's energies on r²SCAN+rVV10's structures, with a value for each temperature. The spread is the range of the methods' logarithms. rev-vdW-DF2 and optB88-vdW are close kin, so their agreement shows little. Gases are ideal, with their translation, rigid rotation, symmetry number and spin. Calculated vibrations are r²SCAN+rVV10's harmonic ones, of the whole molecule and of the surface's light atoms that it engages. A small imaginary one counts as real, and any under 50 cm⁻¹ is raised to that. Estimated vibrations come from a rule of ours, which turns a gas's rigid motions into soft vibrations and is fitted to calculated ones, so their prefactors are only typical ones. On 919 calculated states, most of them outside that fit, it misses the free energy's thermal part by 12% on average (about 13-fold in a rate at 280 °C), and by far more with bulky ligands, so it's shifted to match a like calculated state where there is one. For a bulky precursor that is bonded or reacting on an insulator's layer, that shift instead comes from fits of ours to how tightly its structure is held, made on about 4,000 calculated states. With each face left out in turn, they miss those states' thermal part by 5% on average (about threefold in a rate at 250 °C). They're less sure in the most crowded states, and at a top that is no saddle. On a conductor's layer the same fits are used, and are less sure, since they were made on insulators. They're corrected there by half of their mean miss on the clean face, for that precursor or else for others. Every site is taken to cover 0.2 nm², to match the calculated one, to ignore its neighbours and to trap each molecule that strikes it while it's empty. Desorption follows from that by detailed balance. “At once” marks a constant over kT/h, about 10¹³ s⁻¹, where this theory fails and no spread is given. A reaction's rate is how fast an unreacted site is converted for good, if that were its only reaction. A product can fall back until its by-product leaves, or until a further step uses it up, which is assumed to take a second. Only the time that a site spends unreacted is counted, so a rate can exceed that step's. A layer's group that leaves as a molecule counts as lost only once it's in the gas. An H atom that splits off an arriving molecule on a metal is assumed not to return. The rate includes the wait for a molecule, so it can't exceed the collisions, and methods that all reach that limit may still differ on the barrier. Tunnelling, other conformers and a weakly bound molecule's free gliding are left out, so the spread isn't the whole error. These are single steps on an ideal face, and not rates of growth.", "celsius": [150, 250, 350], "pressures_Pa": {"precursor": 10, "inhibitor": 100, "co-reactant": 100}}, "surfaces": {"TiN(100)": {"is": "bare TiN(100)", "work_function_eV": {"r²SCAN+rVV10": 2.79}}, "Si₃N₄": {"is": "amorphous Si₃N₄ with 4.3 NH₂ and 4.3 NH per nm²", "note": "This is one patch of 1.2 nm² of one glass, whose sites differ from each other and from other patches'. Its top has tetrahedra that share an edge, which may be unusually reactive.", "slab's_band_edges_from_the_vacuum_eV": {"r²SCAN+rVV10": {"highest_filled": -4.53, "lowest_empty": -0.76}, "HSE06-D3(BJ)": {"highest_filled": -5.15, "lowest_empty": -0.75}}}}, "precursor_on_the_clean_surfaces": {"TiN(100)": {"cell": "1.16 nm², 104 atoms before the gas, 3×3 k-points and 510 eV", "doubts": ["Some of these results are doubtful; see the notes after them."], "whole_molecule": {"held_by": "no bond or hydrogen bond, going by distances", "shortest_distances_Å": {"its C to the face's Ti": 2.78}, "bader_charge_of_the_bound_molecule_e": -0.08, "binding_energy_eV": {"r²SCAN+rVV10": -1.09, "rev-vdW-DF2": -0.86, "optB88-vdW": -1.1, "spread": "0.24 eV (22%)"}, "vibrations": "calculated", "desorption": {"log10_prefactor_per_second_at_250_C": 17.9, "log10_rate_constant_per_second": {"r²SCAN+rVV10": [5.9, 8.2, 9.8], "rev-vdW-DF2": [8.6, 10.4, 11.6], "optB88-vdW": [5.8, 8.2, 9.7], "spread": [2.8, 2.2, 1.9]}}}, "fastest_reaction_by_r²SCAN+rVV10_at_250_C": {"equation": "Ru(EtCp)₂ → C₁₄H₁₇Ru* + H*, by C–H scission, on the face's metal atoms", "doubts": ["Some of these results are doubtful; see the notes after them."], "sort": "scission of one of its C–H bonds on the face's metal atoms", "lengths_at_its_top_Å": {"C–H, parting": 2.07}, "bader_charge_of_the_gas's_atoms_at_its_end_e": -1.14, "barrier_eV": {"r²SCAN+rVV10": 1.41, "rev-vdW-DF2": 1.35, "optB88-vdW": 1.31, "spread": "0.10 eV (7%)"}, "top_eV": {"r²SCAN+rVV10": 0.33, "rev-vdW-DF2": 0.49, "optB88-vdW": 0.21, "spread": "0.28 eV (85%)"}, "reaction_energy_eV": {"r²SCAN+rVV10": -0.68, "rev-vdW-DF2": -0.2, "optB88-vdW": -0.58, "spread": "0.48 eV (71%)"}, "vibrations": "calculated", "log10_prefactor_per_second_at_250_C": 13.2, "notes_on_the_results": {"doubts": ["By r²SCAN+rVV10 at 250 °C its H could return within a second, so its rate holds only if that H is carried off.", "On its path the molecule comes near its periodic image, so the values include that contact.", "Its reaction energy is that of a lower form of the product, to which no way was calculated."]}}, "log10_rate_of_the_fastest_reaction_per_site_per_second": {"r²SCAN+rVV10": [-3.4, -2.9, -2.6], "rev-vdW-DF2": [-5.3, -4.5, -3.9], "optB88-vdW": [-2.0, -1.8, -1.6], "spread": [3.3, 2.7, 2.3]}, "other_reactions": [{"equation": "Ru(EtCp)₂ → C₁₄H₁₇Ru* + H*, by C–H scission, with the H going to the face's N", "doubts": ["Some of these results are doubtful; see the notes after them."], "r²SCAN+rVV10": {"top_eV": -0.11, "reaction_energy_eV": -0.38}, "notes_on_the_results": {"doubts": ["At 250 °C its product mostly falls back.", "On its path the molecule comes near its periodic image, so the values include that contact."]}}, {"equation": "Ru(EtCp)₂ → Ru(EtCp)* + EtCp*", "r²SCAN+rVV10": {"top_eV": 1.11, "reaction_energy_eV": -1.98}}], "notes_on_the_results": {"doubts": ["The program warned of the electronic state or energy of the bound molecule (density in vacuum)."]}}, "Si₃N₄": {"cell": "1.16 nm², 105 atoms before the gas, 1×1 k-points and 510 eV", "doubts": ["Some of these results are doubtful; see the notes after them."], "whole_molecule": {"held_by": "no bond or hydrogen bond, going by distances", "shortest_distances_Å": {"its H to the face's Si": 2.65}, "bader_charge_of_the_bound_molecule_e": -0.01, "binding_energy_eV": {"r²SCAN+rVV10": -0.91, "rev-vdW-DF2": -0.8, "optB88-vdW": -1.08, "HSE06-D3(BJ)": -1.05, "ωB97M-V": -1.04, "spread": "0.28 eV (31%)"}, "vibrations": "calculated", "desorption": {"log10_prefactor_per_second_at_250_C": 17.6, "log10_rate_constant_per_second": {"r²SCAN+rVV10": [8.0, 9.8, 11.0], "rev-vdW-DF2": [9.3, 10.9, 12.0], "optB88-vdW": [6.0, 8.2, 9.7], "HSE06-D3(BJ)": [6.3, 8.5, 9.9], "ωB97M-V": [6.5, 8.6, 10.0], "spread": [3.3, 2.7, 2.3]}}}, "fastest_reaction_by_r²SCAN+rVV10_at_250_C": {"equation": "N–H* + Ru(EtCp)₂ → N–Ru(EtCp)* + EtCpH", "doubts": ["Some of these results are doubtful; see the notes after them."], "sort": "exchange of its EtCp with the face's N–H", "lengths_at_its_top_Å": {"N–H, parting": 1.43, "H–C, forming": 1.29, "Ru–N, forming": 2.11}, "barrier_eV": {"r²SCAN+rVV10": 2.53, "rev-vdW-DF2": 2.42, "optB88-vdW": 2.37, "HSE06-D3(BJ)": 2.73, "ωB97M-V": 3.03, "spread": "0.66 eV (26%)"}, "top_eV": {"r²SCAN+rVV10": 1.61, "rev-vdW-DF2": 1.62, "optB88-vdW": 1.29, "HSE06-D3(BJ)": 1.68, "ωB97M-V": 1.99, "spread": "0.70 eV (43%)"}, "reaction_energy_with_the_by_product_in_the_gas_eV": {"r²SCAN+rVV10": 1.74, "rev-vdW-DF2": 1.67, "optB88-vdW": 1.47, "HSE06-D3(BJ)": 1.69, "ωB97M-V": 1.82, "spread": "0.35 eV (20%)"}, "desorption_barrier_of_the_by_product_eV": {"r²SCAN+rVV10": 0.66, "rev-vdW-DF2": 0.56, "optB88-vdW": 0.74, "HSE06-D3(BJ)": 0.54, "ωB97M-V": 0.48, "spread": "0.26 eV (39%)"}, "vibrations": "calculated", "log10_prefactor_per_second_at_250_C": 12.3, "notes_on_the_results": {"doubts": ["A stretch of its way has no located saddle, and a higher one may lie there.", "A path with a saddle 0.18 eV lower was passed over, for its poorer product or its other stages."]}}, "log10_rate_of_the_fastest_reaction_per_site_per_second": {"r²SCAN+rVV10": [-20.0, -16.4, -14.0], "rev-vdW-DF2": [-20.1, -16.5, -14.1], "optB88-vdW": [-16.2, -13.4, -11.4], "HSE06-D3(BJ)": [-20.8, -17.1, -14.5], "ωB97M-V": [-24.4, -20.1, -17.0], "spread": [8.2, 6.7, 5.6]}, "notes_on_the_results": {"doubts": ["The bound molecule comes within 2.7 Å of its periodic image, so its energy includes that contact."]}}}, "inhibitor_on_the_clean_surfaces": {"TiN(100)": {"cell": "1.16 nm², 104 atoms before the gas, 3×3 k-points and 510 eV", "whole_molecule": {"held_by": "1 bond between its S and the face's Ti", "shortest_distances_Å": {"its S to the face's Ti": 2.68}, "bader_charge_of_the_bound_molecule_e": -0.03, "binding_energy_eV": {"r²SCAN+rVV10": -1.07, "rev-vdW-DF2": -0.94, "optB88-vdW": -1.06, "spread": "0.13 eV (12%)"}, "vibrations": "calculated", "desorption": {"log10_prefactor_per_second_at_250_C": 16.8, "log10_rate_constant_per_second": {"r²SCAN+rVV10": [5.2, 7.4, 8.9], "rev-vdW-DF2": [6.7, 8.7, 9.9], "optB88-vdW": [5.3, 7.5, 9.0], "spread": [1.5, 1.3, 1.0]}}}, "fastest_reaction_by_r²SCAN+rVV10_at_250_C": {"equation": "Et₂S → C₂H₅S* + C₂H₅*", "doubts": ["Some of these results are doubtful; see the notes after them."], "sort": "scission of its C–S bond", "lengths_at_its_top_Å": {"C–S, parting": 2.55}, "bader_charge_of_the_gas's_atoms_at_its_end_e": -1.12, "barrier_eV": {"r²SCAN+rVV10": 1.08, "rev-vdW-DF2": 1.16, "optB88-vdW": 1.1, "spread": "0.08 eV (7%)"}, "top_eV": {"r²SCAN+rVV10": 0.01, "rev-vdW-DF2": 0.22, "optB88-vdW": 0.04, "spread": "0.21 eV"}, "reaction_energy_eV": {"r²SCAN+rVV10": -1.66, "rev-vdW-DF2": -1.25, "optB88-vdW": -1.5, "spread": "0.41 eV (25%)"}, "vibrations": "calculated", "log10_prefactor_per_second_at_250_C": 14.3, "notes_on_the_results": {"doubts": ["Its reaction energy is that of a lower form of the product, to which no way was calculated."]}}, "log10_rate_of_the_fastest_reaction_per_site_per_second": {"r²SCAN+rVV10": [2.0, 2.5, 1.9], "rev-vdW-DF2": [-0.1, 0.2, -1.4], "optB88-vdW": [1.8, 2.2, 0.6], "spread": [2.1, 2.3, 3.3]}, "other_reactions": [{"equation": "Et₂S → C₄H₉S* + H*, by C–H scission, with the H going to the face's N", "r²SCAN+rVV10": {"top_eV": 0.15, "reaction_energy_eV": 0.0}, "notes_on_the_results": {"doubts": ["At 250 °C its product mostly falls back."]}}, {"equation": "Et₂S → C₄H₉S* + H*, by C–H scission, on the face's metal atoms", "r²SCAN+rVV10": {"top_eV": 0.57, "reaction_energy_eV": -0.63}}]}, "Si₃N₄": {"cell": "1.16 nm², 105 atoms before the gas, 1×1 k-points and 510 eV", "whole_molecule": {"held_by": "1 hydrogen bond between its S and the face's H", "shortest_distances_Å": {"its S to the face's H": 2.45}, "bader_charge_of_the_bound_molecule_e": 0.01, "binding_energy_eV": {"r²SCAN+rVV10": -0.66, "rev-vdW-DF2": -0.59, "optB88-vdW": -0.77, "HSE06-D3(BJ)": -0.75, "ωB97M-V": -0.71, "spread": "0.18 eV (27%)"}, "vibrations": "calculated", "desorption": {"log10_prefactor_per_second_at_250_C": 16.3, "log10_rate_constant_per_second": {"r²SCAN+rVV10": [9.7, 10.9, 11.8], "rev-vdW-DF2": [10.5, 11.6, 12.4], "optB88-vdW": [8.4, 10.0, 11.0], "HSE06-D3(BJ)": [8.7, 10.1, 11.1], "ωB97M-V": [9.1, 10.5, 11.4], "spread": [2.1, 1.6, 1.4]}}}, "reactions": "None was found, of the sorts that are searched."}}, "inhibitor_layers": {"TiN(100)": {"form": "a layer of C₂H₅S and C₂H₅ from Et₂S, held by S–Ti bonds (Et₂S → C₂H₅S* + C₂H₅*)", "doubts": ["Some of these results are doubtful; see the notes after them."], "molecules_in_the_cell": 4, "molecules_per_nm2": 2.2, "height_Å": 4.5, "bonds_to_the_face_of_its_largest_fragment": {"S–Ti": {"for_each_molecule": 1.5, "mean_Å": 2.55}}, "share_of_the_face_hidden_from_above": 0.86, "widest_opening_from_above_Å": 1.8, "widest_opening_with_one_missing_Å": 4.2, "energy_of_adding_the_first_eV": {"r²SCAN+rVV10": -1.61, "rev-vdW-DF2": -1.19, "optB88-vdW": -1.43, "spread": "0.42 eV (26%)"}, "loss_by_heat": {"equation": "C₂H₅S* → C₂H₅* + S*", "doubts": ["Some of these results are doubtful; see the notes after them."], "top_eV": {"r²SCAN+rVV10": 1.59, "rev-vdW-DF2": 1.7, "optB88-vdW": 1.6, "spread": "0.11 eV (7%)"}, "reaction_energy_eV": {"r²SCAN+rVV10": 0.56, "rev-vdW-DF2": 0.79, "optB88-vdW": 0.66, "spread": "0.23 eV (41%)"}, "vibrations": "calculated and estimated", "log10_rate_of_crossing_its_top_per_molecule_per_second": {"r²SCAN+rVV10": [-5.0, -1.5, 1.0], "rev-vdW-DF2": [-6.3, -2.5, 0.1], "optB88-vdW": [-5.2, -1.6, 0.8], "spread": [1.3, 1.0, 0.9]}, "notes_on_the_results": {"doubts": ["By r²SCAN+rVV10 at 250 °C its product mostly falls back, so its rate of crossing is an upper limit on its decomposing by this path.", "In C₂H₅S* → C₂H₅* + S* nothing was followed to the gas. Its products lie where the path ended, which may be far above their lowest places. So the molecule may decompose nearly as fast as it crosses that top."]}}, "loss_by_H₂": {"equation": "C₂H₅S* + H₂ → C₂H₆S + H*", "top_eV": {"r²SCAN+rVV10": 0.43, "rev-vdW-DF2": 0.48, "optB88-vdW": 0.51, "spread": "0.08 eV (19%)"}, "note": "In r²SCAN+rVV10 its top is crossed far faster than this, and the rate is set by the escape of what leaves.", "reaction_energy_with_the_by_product_adsorbed_eV": {"r²SCAN+rVV10": 0.4, "rev-vdW-DF2": 0.49, "optB88-vdW": 0.48, "spread": "0.09 eV (22%)"}, "reaction_energy_with_the_by_product_in_the_gas_eV": {"r²SCAN+rVV10": 1.62, "rev-vdW-DF2": 1.6, "optB88-vdW": 1.73, "spread": "0.13 eV (8%)"}, "vibrations": "calculated", "log10_rate_per_molecule_per_second": {"r²SCAN+rVV10": [-10.7, -7.1, -4.7], "rev-vdW-DF2": [-10.4, -6.9, -4.5], "optB88-vdW": [-12.0, -8.2, -5.6], "spread": [1.6, 1.3, 1.1]}}, "notes_on_the_results": {"doubts": ["The program warned of the cell with 5 molecules (density in vacuum)."]}}, "Si₃N₄": {"no_layer": "No layer was built, since by r²SCAN+rVV10 the whole molecule leaves within a second even at 100 °C, and no reaction that was found would leave a lasting product within an hour at 1 kPa and up to 400 °C."}}, "precursor_on_a_full_layer": {"TiN(100)": {"note": "These take the layer as given, though r²SCAN+rVV10 doesn't show it to stay at 350 °C.", "cell": "1.78 nm², with 220 atoms in the slab and its layer, 2×2 k-points and a cutoff of 510 eV", "not_searched": ["The clean face's reaction Ru(EtCp)₂ → Ru(EtCp)* + EtCp* wasn't searched here.", "The clean face's reaction Ru(EtCp)₂ → C₁₄H₁₇Ru* + H*, by C–H scission, with the H going to the face's N wasn't searched here.", "The products of scission of one of its C–H bonds on the face's metal atoms didn't keep their bonds as DFT relaxed them."], "whole_molecule": {"held_by": "no bond or hydrogen bond, going by distances", "shortest_distances_Å": {"its H to the face's Ti": 2.46}, "height_of_its_Ru_above_the_undisturbed_layer's_highest_heavy_atom_Å": 2.1, "bader_charge_of_the_bound_molecule_e": -0.01, "binding_energy_eV": {"r²SCAN+rVV10": -0.82, "rev-vdW-DF2": -0.8, "optB88-vdW": -1.08, "spread": "0.28 eV (34%)"}, "vibrations": "estimated", "desorption": {"log10_prefactor_per_second_at_250_C": 18.2, "log10_rate_constant_per_second": {"r²SCAN+rVV10": [9.7, 11.4, 12.5], "rev-vdW-DF2": [10.1, 11.7, 12.7], "optB88-vdW": [6.7, 8.9, 10.4], "spread": [3.4, 2.8, 2.3]}}}, "fastest_reaction_by_r²SCAN+rVV10_at_250_C": {"equation": "[C₂H₅S]* + Ru(EtCp)₂ → EtCp* + [C₂H₅S]Ru(EtCp), where the inhibitor's group is in square brackets", "doubts": ["Some of these results are doubtful; see the notes after them."], "sort": "an attack at the S that anchors the inhibitor, with a ligand going to the face's Ti", "lengths_at_its_top_Å": {"Ru–C, parting": 2.7, "Ru–S, forming": 2.74, "C–Ti, forming": 2.32}, "barrier_eV": {"r²SCAN+rVV10": 1.61, "rev-vdW-DF2": 1.65, "optB88-vdW": 1.58, "spread": "0.07 eV (4%)"}, "top_eV": {"r²SCAN+rVV10": 0.78, "rev-vdW-DF2": 0.85, "optB88-vdW": 0.51, "spread": "0.34 eV (44%)"}, "reaction_energy_with_the_by_product_in_the_gas_eV": {"r²SCAN+rVV10": 2.44, "rev-vdW-DF2": 2.45, "optB88-vdW": 2.33, "spread": "0.12 eV (5%)"}, "desorption_barrier_of_the_by_product_eV": {"r²SCAN+rVV10": 1.69, "rev-vdW-DF2": 1.6, "optB88-vdW": 1.84, "spread": "0.24 eV (14%)"}, "vibrations": "estimated", "log10_prefactor_per_second_at_250_C": 12.3, "notes_on_the_results": {"doubts": ["Its saddle wasn't followed down to the reactants and the products."]}}, "log10_rate_of_the_fastest_reaction_per_site_per_second": {"r²SCAN+rVV10": [-24.3, -19.9, -16.2], "rev-vdW-DF2": [-25.1, -19.9, -16.2], "optB88-vdW": [-21.2, -18.8, -15.3], "spread": [3.9, 1.1, 0.9]}}}, "comparison": {"about": "These are calculated steps on ideal slabs, and no forecast of whether or where a film grows, even where the methods agree. A rule that we built on such steps called 22 of 50 published cases of selective deposition rightly (44%), where always saying “no selectivity” gets 25. What follows comes from the same states as the rates above. The precursor's uptake is how often an empty site gains it for at least a second. Where the bound molecule stays that long, every collision is assumed to count, less any that a calculated saddle before that state turns back. Otherwise it's the collisions times the chance of its likeliest reaction that leaves its central atom there. It has a range where a product can fall back or carry that atom off, or where the whole molecule, if it ignored its neighbours, would fill most sites but leaves within a second, as the further step that uses that state up takes a second or no time. Where r²SCAN+rVV10 has a by-product leave within that second, its calculated exit is the further step, and gives no range. By our own criterion the inhibitor stays where a lone molecule takes the layer's form within 100 s at 100 Pa, and then can't return to the gas within a second. A form that loses an H to a metal, or an acidic one to a bare metallic nitride's N or a metal's adsorbed O (whose hop to the metal is assumed), stays instead unless it's over 0.2 eV uphill in free energy, with that H adsorbed or gone as H₂ at 0.1 Pa, and always where we lack the H's energy. The layer is then taken to be complete, unless heat removes one of its molecules, or takes one over the top of a scission on a metal (other than a β hydrogen's), within a second, which may only thin it, and the precursor then has no rate. Nor has it where a form that wouldn't last crosses such a top, or loses one of two fragments other than H, sooner than it returns to the gas. Otherwise, where no form stays the surface is taken to be clean, though a few molecules may still break there, and where only another form does, whose layer wasn't calculated, the precursor has no rate. A layer is full by our own cut-off on what a further molecule gains, and a missing molecule's site is as it was before the inhibitor came. Further bonds, cross-links and reactions of a molecule's leftover ligands are left out, and only a few sorts of loss were searched. A form that has given off a by-product is assumed not to return, though on a hydroxylated oxide it might, by taking a neighbouring OH's proton.", "the_inhibitor's_fate": {"TiN(100)": {"r²SCAN+rVV10": ["stays", "stays", "stays in another form"], "rev-vdW-DF2": ["stays", "stays but may not fill its layer", "doesn't stay but may leave fragments"], "optB88-vdW": ["stays", "stays", "stays in another form"]}, "Si₃N₄": {"r²SCAN+rVV10": ["doesn't stay", "doesn't stay", "doesn't stay"], "rev-vdW-DF2": ["doesn't stay", "doesn't stay", "doesn't stay"], "optB88-vdW": ["doesn't stay", "doesn't stay", "doesn't stay"], "HSE06-D3(BJ)": ["doesn't stay", "doesn't stay", "doesn't stay"], "ωB97M-V": ["doesn't stay", "doesn't stay", "doesn't stay"]}}, "log10_of_the_precursor's_uptake_on_TiN(100)_over_that_on_Si₃N₄": {"without the inhibitor": {"r²SCAN+rVV10": ["16.6 to 21.8", "13.5 to 17.7", "11.4 to 15.0"], "rev-vdW-DF2": ["14.8 to 18.7", "12.1 to 15.2", "10.2 to 12.9"], "optB88-vdW": ["14.2 to 17.1", "11.6 to 13.9", "9.8 to 11.8"], "spread": [4.7, 3.8, 3.2]}}, "at_250_C": {"the inhibitor": "By r²SCAN+rVV10, on TiN(100) the inhibitor stays, and on Si₃N₄ it doesn't stay. On TiN(100) heat breaks up a better-held molecule of the layer in very roughly 10^1 s (C₂H₅S* → C₂H₅* + S*, +0.6 eV), though its fragments may rejoin. What that leaves can differ from the calculated gap.", "without the inhibitor": "By r²SCAN+rVV10, on TiN(100) the precursor is taken up by reacting (Ru(EtCp)₂ → C₁₄H₁₇Ru* + H*, by C–H scission, on the face's metal atoms), at about 10^-3 s⁻¹, or at about 10^1 s⁻¹ if the product of another path (Ru(EtCp)₂ → C₁₄H₁₇Ru* + H*, by C–H scission, with the H going to the face's N), which can fall back, is used up at once. On TiN(100) that holds only if the H that it loses doesn't return. On Si₃N₄ the precursor is taken up by reacting (N–H* + Ru(EtCp)₂ → N–Ru(EtCp)* + EtCpH), at under 10^-10 s⁻¹. On Si₃N₄ part of that reaction's way has no calculated top, so the rate may be too high. On Si₃N₄ that reaction may have an easier way than the one that is given, so the rate may be too low. Its calculated uptake is at least tenfold faster on TiN(100) by all 3 methods."}}, "run_times": {"about": "Measured hours of all the calculations that this pair draws on, most of which other records share. A card is a GPU.", "programs": ["dft", "dft", "PET-MAD-S 1.6.0", "dft-python", "simple-dftd3 1.7"], "r²SCAN+rVV10": {"core_hours": 2361.5, "card_hours": 0.33}, "rev-vdW-DF2": {"core_hours": 153.73}, "optB88-vdW": {"core_hours": 187.44}, "HSE06-D3(BJ)": {"core_hours": 0.14, "card_hours": 0.04}, "ωB97M-V": {"core_hours": 0.43, "card_hours": 0.07}, "searches, and other runs": {"core_hours": 762.19, "card_hours": 0.16}}}